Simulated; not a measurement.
{"formula": "LiAgBi2S4", "space_group": "P2/m", "property": "refractive index and optical absorption", "method": {"name": "r²SCAN with spin–orbit coupling, by independent particles, with the shift that would give HSE06's gap without the coupling, and without excitons, local fields or phonons", "program": "dft", "known_error": "In our tests it missed 15 measured gaps of compounds of Tl, Pb or Bi by 0.4 eV on average, mostly too low, and eight refractive indices were 4% too high."}, "notes": ["Each transition is smeared by 0.1 eV, which limits how well an onset is placed.", "The remaining notes are on the crystal's structure and ground state.", "r²SCAN puts Cu's and Ag's filled d levels too high, so such a compound's gap is typically 0.6 to 1.1 eV too narrow, and can close.", "With spin–orbit coupling a gap in r²SCAN is usually too narrow, so it needn't be nearer the real one than the gap without."], "values": {"refractive_index_at_long_wavelengths": 3.68, "electronic_permittivity": 13.5, "refractive_index_at_589_nm": 4.42, "refractive_index_at_589_nm_by_polarisation": {"at 8° from c": 4.3, "along b": 4.56, "nearly perpendicular to the bc plane": 4.45}, "birefringence_at_long_wavelengths": 0.223, "birefringence_at_589_nm": 0.269, "abbe_number": null, "onset_of_direct_absorption_at_1_per_μm_eV": 1.44, "onset_above_band_gap_eV": 0.71, "onset_of_direct_absorption_at_10_per_μm_eV": 1.79, "direct_absorption_at_589_nm_per_μm": 28, "efficiency_of_an_ideal_solar_cell_0.5_μm_thick_by_direct_absorption_percent": 12.6}, "structure": {"cell": {"a": 6.781, "b": 3.995, "c": 6.927, "beta": 110.18}, "sites": [["Li", "1a", 0, 0, 0], ["Ag", "1f", 0, 0.5, 0.5], ["Bi", "1e", 0.5, 0.5, 0], ["Bi", "1g", 0.5, 0, 0.5], ["S", "2m", 0.2418, 0, 0.7474], ["S", "2n", 0.2421, 0.5, 0.2447]], "relaxed_in": "r²SCAN", "starting_structure": "a calculated one from the Alexandria database"}, "ground_state": {"method": "r²SCAN", "program": "dft", "energy_above_hull_meV_per_atom": 8, "magnetic_order": "none"}, "notes_on_the_results": {"notes": ["Every transition is moved up by 0.27 eV, which without the coupling would make the least direct gap 1.94 eV, as in HSE06. The coupling narrows r²SCAN's least direct gap by 0.50 eV, to 1.17 eV, which the shift makes 1.44 eV. It narrows r²SCAN's band gap by 0.45 eV, and the same change turns the 1.19 eV in HSE06 into 0.73 eV.", "All polarisations reach 1 per μm together, at 1.44 eV.", "Up to 8 eV, the mean ε₂, smoothed by 0.1 eV, has peaks of 19 at 2.9 eV and 16 at 4.0 eV.", "Light of 589 nm lies above the direct gap, so the index there is the real part of a complex one, which we haven't tested and which can change fast with the wavelength. The mean index doesn't rise from 656 nm to 486, where it is 4.86 and 4.40, so it has no Abbe number.", "Sunlight (AM1.5G) offers 58.7 mA/cm² above the band gap of 0.73 eV, of which a film 500 nm thick on a mirror, with no reflection at its front, absorbs 31.1 by direct transitions. With only the radiative loss of a perfect absorber with that gap, a film's efficiency would be 12.6%. With so indirect a gap a real film also absorbs with a phonon's help, as silicon does, and could be far more efficient.", "Without the coupling, by the same functional and shift, absorption would reach 1 per μm at 1.99 eV, which is 0.80 eV above its band gap of 1.19 eV; the spread between polarisations would be 0.23 eV; at 589 nm the absorption would be 1.7 per μm and the index 4.23; a film's efficiency would be 11.6%."]}, "run_times": {"this_property": ["r²SCAN single point (8 atoms, 54 k-points): 11 s on 4 vCPUs (Intel Xeon).", "HSE06 single point with band energies (8 atoms, 96 k-points, bands at 8 k-points): 31 s on 16 vCPUs (Intel Xeon).", "HSE06 single point (8 atoms, 96 k-points): 30 s on 16 vCPUs (Intel Xeon).", "r²SCAN+SOC single point with band energies (8 atoms, 96 k-points, with a search for the band edges over many further k-points): 6 s on 16 vCPUs (AMD EPYC).", "r²SCAN+SOC single point with independent-particle optics (8 atoms, 378 k-points, 3,024-point k-mesh for the optics, 144 bands): 13 min on 16 vCPUs (Intel Xeon).", "r²SCAN single point with independent-particle optics (8 atoms, 378 k-points, 3,024-point k-mesh for the optics, 72 bands): 53 s on 16 vCPUs (Intel Xeon).", "r²SCAN single point with independent-particle optics (8 atoms, 200 k-points, 100-point k-mesh for the optics, 72 bands, k·p interpolation between the k-points): 44 s on 4 vCPUs (Intel Xeon).", "Together these used 4.2 vCPU-hours."]}}